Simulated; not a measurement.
{"formula": "BaTeS3", "space_group": "Pnma", "property": "effective masses", "method": {"name": "r²SCAN+rVV10 without spin–orbit coupling or phonons, as the bare bands' conductivity masses, averaged over each edge's carriers at 300 K", "program": "The DFT code and BoltzTraP2 26.3.1", "known_error": "In our tests against HSE06 with spin–orbit coupling, r²SCAN's mean masses were 8% off for the electrons of 12 semiconductors and 13% off for the holes of nine, which were mostly too light."}, "notes": ["A carrier's mass is the harmonic mean over directions.", "The distance to the next band is the least at one k-point, among the states within 0.1 eV of the edge.", "Spin–orbit coupling on its heavy atoms can change the masses markedly.", "Coordinates of k are in the reciprocal axes of the conventional cell.", "The remaining notes are on the crystal's structure and ground state.", "The gap in r²SCAN+rVV10 is typically 20 to 30% too narrow, by our tests."], "values": {"electron_mass_mₑ": 0.95, "electron_masses_by_direction_mₑ": {"along b": 0.52, "along c": 1.2, "along a": 2.6}, "electron_density_of_states_mass_mₑ": 2.4, "effective_density_of_conduction_states_at_300_K_per_cm3": 9.2e+19, "conduction_bottom_at": "near k = (0.08, 0, 0.37)", "distance_to_the_next_conduction_band_eV": 0.0, "hole_mass_mₑ": 1.2, "hole_masses_by_direction_mₑ": {"along c": 0.75, "along b": 1.1, "along a": 6.2}, "hole_density_of_states_mass_mₑ": 2.8, "effective_density_of_valence_states_at_300_K_per_cm3": 1.2e+20, "valence_top_at": "near k = (0, 0.42, 0)", "distance_to_the_next_valence_band_eV": 0.0}, "structure": {"cell": {"a": 7.435, "b": 6.912, "c": 10.981}, "sites": [["Ba", "4c", 0.245, 0.25, 0.0869], ["Te", "4c", 0.4767, 0.25, 0.7552], ["S", "4c", 0.1309, 0.25, 0.5556], ["S", "8d", 0.1232, 0.514, 0.8416]], "relaxed_in": "r²SCAN+rVV10", "starting_structure": "a calculated one from the Materials Project"}, "ground_state": {"method": "r²SCAN+rVV10", "program": "dft", "energy_above_hull_meV_per_atom": 0, "magnetic_order": "none"}, "run_times": {"this_property": ["r²SCAN+rVV10 single point with band energies, 6 runs (20 atoms, 24 k-points): from 8 s (bands at 26 k-points) to 32 s (bands at 320 k-points) on 16 vCPUs (AMD EPYC), summing to 2.2 min.", "r²SCAN+rVV10 single point with band energies (20 atoms, 24 k-points, bands at 1 k-point): 16 s on 4 vCPUs (AMD EPYC).", "BoltzTraP2, band interpolation and Boltzmann transport (20 atoms, 9 bands, 641 irreducible k-points): 8 s on 4 vCPUs (AMD EPYC).", "Together these used 37 vCPU-minutes."]}}